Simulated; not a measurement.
{"formula": "Zn(H2PO4)2·2H2O", "space_group": "P2_1/c", "property": "orbital make-up of the electronic states", "method": {"name": "r²SCAN+rVV10, with Löwdin's projections of the states", "program": "our DFT code", "known_error": "In our tests on 61 crystals, our DFT code and VASP agreed within 0.05 eV on a centre and 1 point on a share nine times in ten, but another choice of orbitals often changes a share by 10 to 60% of itself, and typically moves a centre by 0.1 eV, or by 0.3 for an early metal's d and 0.7 for a metal's p."}, "notes": ["Our DFT code projects the states on free atoms' orbitals, made orthogonal by Löwdin's method, and our own script averages over energy, so counts and shares are approximate.", "A shell's centre is the mean energy of the middle 80% of its filled states, over all its element's atoms, and its marks are the means around their 10% and 90% points. Its count includes its share of the bonds, so a formally empty shell has one too.", "What a shell has below the lowest energy that is counted, as in the 2s bands of N, O and F, is left out, so its count can be short.", "In our tests against measurement (in arXiv:1505.05245 and arXiv:2007.11150), r²SCAN put the d states of Zn and Cd 1.6 to 3.2 eV too high.", "Energies are from the valence-band top, and states are counted down to −12 eV, or −17 for Zn 3d. A shell may have gaps between its marks, so its centre is a mean and needn't be a level. Weight in a distant band can pull a mark far out, and the centre too.", "The shares of the highest filled and the lowest empty state are means over any states that are degenerate with them. Those within 0.3 eV can differ, since a flatter band nearby can outweigh that state.", "The remaining notes are on the crystal's structure and ground state.", "The gap in r²SCAN+rVV10 is typically 20 to 30% too narrow, by our tests."], "caution": "Some of these results are doubtful; see the notes after them.", "values": {"filled_shells": {"Zn 3d": {"electrons_per_atom": 10.0, "centre_eV": -3.37, "lower_mark_eV": -4.9, "upper_mark_eV": -1.4}, "H 1s": {"electrons_per_atom": 0.4, "centre_eV": -7.17, "lower_mark_eV": -9.0, "upper_mark_eV": -4.2}, "P 3p": {"electrons_per_atom": 1.1, "centre_eV": -5.37, "lower_mark_eV": -7.8, "upper_mark_eV": -2.2}, "O 2p": {"electrons_per_atom": 5.0, "centre_eV": -3.29, "lower_mark_eV": -7.5, "upper_mark_eV": -0.6}}, "shares_within_0.3_eV_of_the_valence_band_top_percent": {"O 2p": 87, "Zn 3d": 11, "the rest": 2}, "shares_within_0.3_eV_of_the_conduction_band_bottom_percent": {"H 1s": 29, "O 2p": 3, "P 3p": 1, "the rest": 67}, "shares_of_the_highest_filled_state_percent": {"O 2p": 86, "Zn 3d": 13, "the rest": 1}, "shares_of_the_lowest_empty_state_percent": {"H 1s": 30, "O 2p": 1, "P 3p": 1, "the rest": 68}}, "structure": {"cell": {"a": 5.217, "b": 9.894, "c": 8.601, "beta": 124.42}, "sites": [["Zn", "2a", 0, 0, 0], ["H", "4e", 0.1207, 0.222, 0.5105], ["H", "4e", 0.4063, 0.576, 0.3351], ["H", "4e", 0.4186, 0.0481, 0.7295], ["H", "4e", 0.4605, 0.6103, 0.0996], ["P", "4e", 0.0978, 0.7157, 0.838], ["O", "4e", 0.0159, 0.1678, 0.8581], ["O", "4e", 0.1348, 0.6323, 0.3631], ["O", "4e", 0.1405, 0.1668, 0.6161], ["O", "4e", 0.4145, 0.6426, 0.9764], ["O", "4e", 0.4685, 0.0363, 0.2083]], "relaxed_in": "r²SCAN+rVV10", "starting_structure": "a calculated one from the Materials Project"}, "ground_state": {"method": "r²SCAN+rVV10", "program": "our DFT code", "energy_above_hull_meV_per_atom": 0, "magnetic_order": "none"}, "notes_on_the_results": {"notes": ["The rest of the states lies in shells that aren't named, such as most elements' outer s, or in no orbital, as between the atoms. At the conduction-band bottom it is so large that the named shells are a poor description. Most metals' empty p shells aren't projected on, so their neighbours' counts and shares take in part of that weight.", "The remaining notes are on the crystal's structure and ground state.", "Learned potentials relaxed some other structures of this formula and put them higher, and DFT didn't calculate them, so one may still be lower."]}, "run_times": {"this_property": ["Our DFT code, r²SCAN+rVV10 single point with density of states (42 atoms, 60 k-points, 528-point k-mesh for the density of states): 68 s on 16 vCPUs (AMD EPYC)."]}}